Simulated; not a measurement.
{"formula": "V4O7", "space_group": "P-1", "property": "band gap", "method": {"name": "HSE06, without phonons or spin–orbit coupling", "program": "dft", "known_error": "In our tests on seven magnetic oxides of Ti or V, HSE06's gap was 0.9 to 2.2 eV wider than the measured one."}, "notes": ["The least direct gap is taken within one spin.", "HSE06 can hold up moments and open a false gap in a compound that is really a metal, as many with one d electron or a mixed valence are.", "Coordinates of k are in the reciprocal axes of the conventional cell.", "The remaining notes are on the crystal's structure and ground state.", "r²SCAN+U can choose the wrong magnetic order, or give one to a crystal that really has none."], "caution": "The crystal's structure or ground state is in some doubt; see the notes after the results.", "structure": {"cell": {"a": 5.553, "b": 6.854, "c": 6.966, "alpha": 63.31, "beta": 71.54, "gamma": 76.48}, "sites": [["V", "2i", 0.193, 0.0972, 0.2565], ["V", "2i", 0.1868, 0.102, 0.7542], ["V", "2i", 0.2754, 0.6319, 0.5925], ["V", "2i", 0.2776, 0.6259, 0.0893], ["O", "2i", 0.03, 0.1689, 0.0155], ["O", "2i", 0.0852, 0.4001, 0.2513], ["O", "2i", 0.1656, 0.7726, 0.302], ["O", "2i", 0.2008, 0.944, 0.5727], ["O", "2i", 0.3576, 0.3294, 0.5929], ["O", "2i", 0.4041, 0.525, 0.8496], ["O", "2i", 0.4528, 0.8902, 0.8708]], "relaxed_in": "r²SCAN+U (U = 1 eV on V)", "starting_structure": "a measured one from the Crystallography Open Database"}, "values": {"band_gap_eV": 1.56, "gap_type": "indirect", "valence_top_at": "zone-boundary point k = (0, 0, 0.5)", "conduction_bottom_at": "zone-boundary point k = (0.5, 0, 0)", "least_direct_gap_eV": 1.65, "least_direct_gap_at": "zone-boundary point k = (0, 0, 0.5)", "sizes_of_the_largest_moments_within_atomic_spheres_μB": {"V": 1.46}}, "measured": ["Measured: band gap 0.15 eV."], "ground_state": {"method": "r²SCAN+U", "program": "dft", "energy_above_hull_meV_per_atom": 0, "band_gap_eV": 0.28, "magnetic_order": "ferromagnetic"}, "notes_on_the_results": {"notes": ["Both edges belong to the majority spin.", "The remaining notes are on the crystal's structure and ground state.", "Learned potentials relaxed some other structures of this formula and put them higher, and DFT didn't calculate them, so one may still be lower."]}, "run_times": {"this_property": ["HSE06 single point with band energies, 2 runs (22 atoms, 36 k-points, spin-polarised): 8.3 min (bands at 2 k-points) and 11 min (bands at 7 k-points) on 16 vCPUs."]}}